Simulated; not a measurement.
{"formula": "Cu2HgBr6", "space_group": "C2/c", "property": "relaxed structure and formation energy", "method": {"name": "r²SCAN+U+rVV10 (U = 3 eV on Cu)", "program": "dft", "known_error": "On oxides, oxysalts and halides of mono- and divalent Cu in our tests, each left out of the fit of its elements' energies, it missed measured formation enthalpies by 0.02 eV per atom on average. Its competing phases and elements may have used any of our builds. Put on one zero, their energies agreed within 0.13 meV per atom in nine of ten, but about one magnetic run in fifty ended in another state."}, "notes": ["The values with spin–orbit coupling rest on a further run, with no atom moved and the spins started along c. All the others leave it out.", "The hull is built from a list of measured and predicted phases of these elements, in the same method. Most of those were relaxed by a learned potential and then loosely by DFT, which in a few left the potential's cell as it was.", "The energies of the metals with a U, and of O₂, F₂ and Cl₂, each have a shift that is fitted to measured formation enthalpies.", "A label such as Br1 counts that element's sites, in the structure's order.", "The formation energy is relative to Cu's fitted energy, solid Hg and solid Br₂.", "Our list of phases has no other structure of this formula, so none was compared.", "In our tests on five chlorides and bromides, the gap in r²SCAN with a U was up to 1.5 eV too narrow.", "r²SCAN+U+rVV10 can choose the wrong magnetic order, or give one to a crystal that really has none."], "caution": "Some of these results are doubtful; see the notes after them.", "values": {"formation_energy_eV_per_atom": -0.406, "energy_above_hull_meV_per_atom": 76, "band_gap_eV": 0.65, "gap_is_direct": true, "least_direct_gap_eV": 0.65, "density_g_per_cm3": 5.35, "volume_Å3_per_atom": 27.84, "magnetic_order": "antiferromagnetic", "kind_of_order_is_decided_in_this_method": true, "net_moment_μB_per_formula_unit": 0.0, "formation_energy_with_spin_orbit_eV_per_atom": -0.405, "band_gap_with_spin_orbit_eV": 0.56, "dimensions_of_bonding": 3, "is_polar": false, "nearest_neighbours_Å": {"Cu–Br": 2.37, "Hg–Br": 2.6}, "neighbours": {"Cu": "4 Br (2 at 2.37, 1 at 2.39 and 1 at 2.41 Å) [CuBr₄, with angles of 95 to 137°]", "Hg": "4 Br (2 at 2.60 and 2 at 2.73 Å) [HgBr₄, with angles of 99, 102, 109 and 135°]", "Br1": "1 Cu at 2.37 Å and 1 Hg at 2.73 Å (Cu–Br–Hg 101°)", "Br2": "1 Cu at 2.39 Å and 1 Hg at 2.60 Å (Cu–Br–Hg 111°)", "Br3": "2 Cu at 2.37 and 2.41 Å (103° apart)"}, "shortest_distances_of_other_pairs_Å": {"Cu–Cu": 3.75, "Cu–Hg": 3.93}, "lowest_mixture_of_other_formulas": [{"formula": "CuBr2", "space_group": "C2/m", "share_of_atoms": 0.667, "formation_energy_eV_per_atom": -0.451, "structure_is_from": "the Materials Project"}, {"formula": "HgBr2", "space_group": "Cmc2_1", "share_of_atoms": 0.333, "formation_energy_eV_per_atom": -0.542, "structure_is_from": "the Materials Project"}], "energy_above_that_mixture_meV_per_atom": 76}, "structure": {"cell": {"a": 12.394, "b": 14.573, "c": 5.957, "beta": 111.35}, "sites": [["Cu", "8f", 0.2005, 0.0779, 0.1001], ["Hg", "4e", 0, 0.7023, 0.25], ["Br", "8f", 0.1199, 0.415, 0.5705], ["Br", "8f", 0.1404, 0.2297, 0.1543], ["Br", "8f", 0.1362, 0.0712, 0.6731]], "relaxed_in": "r²SCAN+U+rVV10 (U = 3 eV on Cu)", "before_relaxation": {"source": "a calculated one from the Alexandria database", "space_group": "C2/c", "cell": {"a": 12.752, "b": 15.735, "c": 6.355, "beta": 108.82}, "sites": [["Cu", "8f", 0.21, 0.0824, 0.1232], ["Hg", "4e", 0, 0.7105, 0.25], ["Br", "8f", 0.1222, 0.3956, 0.5771], ["Br", "8f", 0.1324, 0.2219, 0.1237], ["Br", "8f", 0.1506, 0.0507, 0.7402]]}}, "notes_on_the_results": {"notes": ["DFT reaches this structure both by itself and after a learned potential has taken the relaxation's first steps. No distortion of lower symmetry was looked for, except any that an order of spins or orbitals brings, so the crystal may be unstable against one.", "The crystal's relaxation moved far from the starting structure.", "Through its 4 Br, Cu shares corners with 2 Cu (Cu–Br–Cu 103°) and 2 Hg. Through its 4 Br, Hg shares corners with 4 Cu.", "Occupations of the d shells' natural orbitals, out of 1 for each spin, with U = 3 eV on Cu: Cu, majority 1.00 × 4, 0.99 and minority 1.00 × 4, 0.57.", "The electrons with a U may settle in several states, and this is the lowest that a search found in this cell.", "The band gap is direct, at Γ. The conduction bands are as low at a point near k = (0.13, 0.56, −0.07), to within 0.01 eV. Here k is in the reciprocal axes of the conventional cell."]}, "run_times": {"relaxation_and_ground_state": ["The learned potential PET-MAD, first guess at the structure, which DFT may not use (18 atoms): 16 s on 4 vCPUs (AMD EPYC).", "r²SCAN+U+rVV10 single point, 27 runs (spin-polarised): from 9 s (18 atoms, 24 k-points) to 56 s (18 atoms, 90 k-points) on 16 vCPUs, summing to 11 min.", "r²SCAN+U+rVV10 single point (18 atoms, 36 k-points, light settings): 21 s on 4 vCPUs (Intel Xeon).", "r²SCAN+U+rVV10 search for the lowest filling of the orbitals, 3 runs (18 atoms, 9 k-points, spin-polarised, light settings): 56 s to 9.1 min each on 4 vCPUs (Intel Xeon), summing to 16 min.", "r²SCAN+U+rVV10 relaxation, 5 runs (18 atoms, spin-polarised): from 13 s (24 k-points, 2 steps) to 70 s (45 k-points, 6 steps) on 16 vCPUs (Intel Xeon), summing to 3.4 min.", "r²SCAN+U+rVV10 single point with band energies, 5 runs (18 atoms, spin-polarised): from 32 s (90 k-points, bands at 44 k-points) to 1.9 min (90 k-points, bands at 158 k-points) on 16 vCPUs, summing to 4.5 min.", "r²SCAN+U+rVV10+SOC single point with band energies (18 atoms, 36 k-points, bands at 15 k-points): 65 s on 16 vCPUs (Intel Xeon).", "Together these used 6.5 vCPU-hours."]}}